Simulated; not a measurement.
{"formula": "LaInS3", "space_group": "P2_1/m", "property": "lattice thermal conductivity", "of": {"temperature_K": 300}, "method": {"name": "the phonons' Boltzmann equation with three-phonon, four-phonon and isotope scattering, and wave-like tunnelling between branches, on forces from r²SCAN+rVV10", "program": "The DFT code, phono3py 4.13 and FourPhonon 1.3, with our own scripts for the force constants", "known_error": "In our test of r²SCAN near 300 K on 44 crystals that are bonded in three dimensions, it lay typically 13% above single crystals' measured values and 50% above polycrystals', and one in ten was off by a factor of 2."}, "notes": ["The crystal is taken as perfectly ordered, and any mixing of its elements on one kind of site, as in a solid solution, would usually lower the conductivity, and greatly if their masses differ widely.", "The conductivity is a mean over directions, for the perfect lattice as it is at 0 K, whether or not that survives to this temperature.", "The force constants were fitted to the forces in 142 randomly displaced supercells, with Born charges found by perturbation theory with r²SCAN.", "The strongest bonds set the cubic forces' share, which says little of a loosely held atom.", "The carriers' medians are weighted by the heat that each mode carries, and that of the free path needn't be the product of the other two. These medians follow whichever modes still carry the heat, so more scattering can raise them.", "The carriers' speed along a direction is only its part that way, and the figures that name no direction are of the mean.", "Branches are counted from the lowest at each wavevector.", "The phonons' mesh has 891 wavevectors, and a listed mode's share of the heat is that of all its equivalent wavevectors together. The modes nearest Γ also stand for the longer waves that the mesh misses, so their shares, and those of the lowest frequencies, depend on the mesh.", "Tunnelling between branches is in the conductivity, and is left out of the shares of the heat and of the medians.", "An element's sites are numbered in the order in which the structure lists them.", "Wavevectors q are in the reciprocal axes of the conventional cell.", "The remaining notes are on the crystal's structure and ground state.", "The gap in r²SCAN+rVV10 is typically 20 to 30% too narrow, by our tests."], "structure": {"cell": {"a": 7.173, "b": 5.104, "c": 7.367, "beta": 103.12}, "sites": [["La", "2e", 0.0613, 0.25, 0.2554], ["In", "2e", 0.4756, 0.25, 0.6904], ["S", "2e", 0.1284, 0.25, 0.6631], ["S", "2e", 0.4866, 0.25, 0.3443], ["S", "2e", 0.7936, 0.25, 0.9079]], "relaxed_in": "r²SCAN+rVV10", "starting_structure": "a calculated one from the Alexandria database"}, "values": {"conductivity_W_per_m_K": 2.7, "conductivity_by_axis_W_per_m_K": {"a": 2.3, "b": 3.3, "c": 2.0}, "principal_conductivities_W_per_m_K": [1.3, 3.3, 3.5], "isotopically_pure_conductivity_W_per_m_K": 2.7, "conductivity_in_100_nm_grains_W_per_m_K": 1.9, "conductivity_by_axis_within_one_100_nm_grain_W_per_m_K": {"a": 1.7, "b": 2.4, "c": 1.2}, "frequency_below_which_heat_is_carried_in_100_nm_grains_cm-1": {"50%": 52, "90%": 144}, "percent_of_heat_by_the_lowest_three_branches_in_100_nm_grains": 58, "lattice_thermal_diffusivity_mm2_per_s": 1.8, "isochoric_heat_capacity_MJ_per_m3_K": 1.47, "heat_carriers": {"median_free_path_nm": 26, "median_speed_km_per_s": 2.1, "median_lifetime_ps": 13, "percent_of_heat_capacity_that_carries_half_the_heat": 1.2}, "heat_carriers_along_the_best_direction": {"median_speed_km_per_s": 2.1, "median_lifetime_ps": 16, "percent_of_heat_capacity_that_carries_half_the_heat": 0.43}, "heat_carriers_along_the_worst_direction": {"median_speed_km_per_s": 1.1, "median_lifetime_ps": 13, "percent_of_heat_capacity_that_carries_half_the_heat": 0.61}, "frequency_below_which_heat_is_carried_cm-1": {"50%": 37, "90%": 123}, "percent_of_heat_by_frequency_cm-1": {"0 to 20": 23, "20 to 40": 30, "40 to 60": 17, "60 to 80": 7, "80 to 100": 7, "100 to 120": 5, "120 to 140": 4, "140 to 160": 2, "160 to 180": 1, "over 180": 5}, "percent_of_heat_by_branch": {"1": 16, "2": 30, "3": 24, "4": 2, "5": 2, "6": 2, "7 to 30": 24}, "modes_that_carry_the_most_heat": [{"branch": 2, "at": "q = (0, 0, 1/9)", "equivalent_wavevectors": 2, "frequency_cm-1": 13, "speed_km_per_s": 2.5, "lifetime_ps": 260, "percent_of_heat": 3.8}, {"branch": 3, "at": "q = (0, 0, 1/9)", "equivalent_wavevectors": 2, "frequency_cm-1": 19, "speed_km_per_s": 4.5, "lifetime_ps": 79, "percent_of_heat": 3.7}, {"branch": 2, "at": "q = (0, 1/11, 0)", "equivalent_wavevectors": 2, "frequency_cm-1": 16, "speed_km_per_s": 2.6, "lifetime_ps": 150, "percent_of_heat": 3.0}, {"branch": 3, "at": "q = (0, 1/11, 1/9)", "equivalent_wavevectors": 4, "frequency_cm-1": 35, "speed_km_per_s": 4.2, "lifetime_ps": 26, "percent_of_heat": 2.1}, {"branch": 3, "at": "q = (1/9, 0, 0)", "equivalent_wavevectors": 2, "frequency_cm-1": 22, "speed_km_per_s": 4.6, "lifetime_ps": 36, "percent_of_heat": 1.9}, {"branch": 2, "at": "q = (1/9, 0, 0)", "equivalent_wavevectors": 2, "frequency_cm-1": 14, "speed_km_per_s": 2.6, "lifetime_ps": 110, "percent_of_heat": 1.7}, {"branch": 3, "at": "q = (1/9, 1/11, 0)", "equivalent_wavevectors": 4, "frequency_cm-1": 37, "speed_km_per_s": 4.4, "lifetime_ps": 18, "percent_of_heat": 1.6}, {"branch": 3, "at": "q = (0, 1/11, 0)", "equivalent_wavevectors": 2, "frequency_cm-1": 27, "speed_km_per_s": 4.3, "lifetime_ps": 23, "percent_of_heat": 1.2}], "heat_capacity_weighted_anharmonic_linewidth_percent_of_frequency": 2.9, "cubic_forces_at_classical_thermal_displacements_percent_of_harmonic": 19, "four_phonon_percent_of_heat_carrying_phonons_scattering": 7, "tunnelling_percent_of_conductivity": 7}, "ground_state": {"method": "r²SCAN+rVV10", "program": "dft", "energy_above_hull_meV_per_atom": 105, "magnetic_order": "none"}, "notes_on_the_results": {"notes": ["The direction of the lowest principal value lies 34° from c.", "The conductivity would be 7% higher without four-phonon scattering, and unchanged in the relaxation-time approximation.", "Our own correction for the longest sound waves, which phono3py's mesh samples poorly, gives 12% of the conductivity.", "The grains' walls are taken to scatter every phonon. The conductivity in grains includes 0.19 W/(m K) of tunnelling, which was calculated again with the walls' scattering added to the modes' widths. The values by axis within one grain include tunnelling.", "Tunnelling isn't calculated again for the mean values without four-phonon scattering and with one isotope of each element, but is held at 0.19 W/(m K).", "By the fitted force constants, the lowest optical mode at Γ is 58 cm⁻¹, with 42% of its kinetic energy on La, 34% on In and 24% on S (10% on S3); and the lowest mode of the waves that double the cell, at q = (0, 0, 1/2), is 25 cm⁻¹, with 45% of its kinetic energy on In, 28% on La and 26% on S (11% on S2). Under 40 cm⁻¹ the fit can be off by tens of cm⁻¹, and can hide a weak instability. A mode can be low because its atoms are heavy, so these shares needn't show which atom is held most loosely.", "A separate calculation of its harmonic spectrum, by frozen waves, found no imaginary mode at its own wavevectors.", "The remaining notes are on the crystal's structure and ground state.", "Another structure of this formula, one from OQMD in space group Pnma, lies 104 meV per atom below the crystal."]}, "run_times": {"this_property": ["Drawing of randomly displaced supercells: 1 s on 4 vCPUs (AMD EPYC).", "r²SCAN+rVV10 single point, 146 runs: from 4 s (30 atoms, 2×2×2 k-mesh) to 46 s (50 atoms, 12 k-points) on 16 vCPUs, summing to 31 min.", "r²SCAN DFPT permittivity and Born charges with their ground state (10 atoms, 54 k-points, further k-points of its own for the field's response): 18 s on 16 vCPUs (AMD EPYC).", "phono3py and FourPhonon, phonon Boltzmann transport with three-phonon scattering and randomly sampled four-phonon processes, after a fit of force constants to given forces (10 atoms, 891 three-phonon q-points): 4.2 min on 16 vCPUs (Intel Xeon).", "Together these used 9.4 vCPU-hours."]}}